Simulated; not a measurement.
{"formula": "Zn2Ge3O8", "space_group": "C2/m", "property": "spin–orbit splittings at the band edges", "method": {"name": "r²SCAN with spin–orbit coupling", "program": "dft", "known_error": "In our tests on 11 semiconductors with no atom heavier than tellurium, r²SCAN's split-off energies were typically 5% under the measured ones (in Carrier and Wei, arXiv:cond-mat/0403409), while its gaps are usually too narrow, and its spin splittings have had only one test against measurement (Sakano et al., arXiv:1205.3005)."}, "notes": ["The bands, and so the gap, were made self-consistent with spin–orbit coupling, with no atom moved.", "The crystal has an inversion, which with time reversal keeps every level twofold, so no band's spins are split.", "Coordinates of k are in the reciprocal axes of the conventional cell.", "The remaining notes are on the crystal's structure and ground state.", "The gap in r²SCAN is typically 20 to 30% too narrow, by our tests."], "caution": "The crystal's structure or ground state is in some doubt; see the notes after the results.", "structure": {"cell": {"a": 9.794, "b": 5.693, "c": 4.926, "beta": 101.47}, "sites": [["Zn", "4i", 0.2929, 0, 0.9027], ["Ge", "2a", 0, 0, 0], ["Ge", "4h", 0, 0.2578, 0.5], ["O", "4i", 0.0993, 0, 0.3664], ["O", "4i", 0.3944, 0, 0.6006], ["O", "8j", 0.1137, 0.2261, 0.8645]], "relaxed_in": "r²SCAN", "starting_structure": "a calculated one from the Alexandria database"}, "values": {"r²SCAN_gap_without_the_coupling_eV": 2.91, "r²SCAN_gap_with_the_coupling_eV": 2.91, "valence_top_at": "zone-boundary point k = (0, 0, 0.5)", "conduction_bottom_at": "Γ", "valence_spin_splitting_meV": 0, "valence_spin_splitting_coefficient_α_eV_Å": 0, "conduction_spin_splitting_meV": 0, "conduction_spin_splitting_coefficient_α_eV_Å": 0}, "ground_state": {"method": "r²SCAN", "program": "dft", "energy_above_hull_meV_per_atom": 34, "magnetic_order": "none"}, "notes_on_the_results": {"notes": ["Without the coupling, neither edge is a threefold level that lies clear of the other bands, so no split-off energy is given.", "The remaining notes are on the crystal's structure and ground state.", "Another structure of this formula, one from the Materials Project in space group P4_332, lies 28 meV per atom below the crystal."]}, "run_times": {"this_property": ["r²SCAN+SOC single point with band energies (13 atoms, 64 k-points, with a search for the band edges over many further k-points): 11 s on 16 vCPUs (AMD EPYC)."]}}